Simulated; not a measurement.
{"formula": "Sn3AsS6", "space_group": "P2_1/m", "property": "relaxed structure and formation energy", "method": {"name": "r²SCAN+rVV10", "program": "dft", "known_error": "On crystals of molecules or chains in our tests, it missed measured formation enthalpies by 0.07 eV per atom and volumes by 3% on average. Its competing phases and elements may have used any of our builds. Put on one zero, their energies agreed within 0.13 meV per atom in nine of ten, but about one magnetic run in fifty ended in another state."}, "notes": ["A learned potential took the relaxation's first steps, and DFT finished it. No distortion of lower symmetry was looked for, except any that an order of spins or orbitals brings, so the crystal may be unstable against one.", "The values with spin–orbit coupling rest on a further run, with no atom moved. All the others leave it out.", "The hull is built from a list of measured and predicted phases of these elements, in the same method. Most of those were relaxed by a learned potential and then loosely by DFT, which in a few left the potential's cell as it was.", "The states at the Fermi level are averaged over about 0.1 eV.", "A label such as Sn1 counts that element's sites, in the structure's order.", "Our list of phases has no other structure of this formula, so none was compared."], "values": {"formation_energy_eV_per_atom": -0.339, "energy_above_hull_meV_per_atom": 130, "cohesive_energy_eV_per_atom": 3.53, "band_gap_eV": 0.0, "states_at_fermi_level_per_eV_per_atom": 0.23, "unenhanced_sommerfeld_coefficient_mJ_per_K2_per_mol_of_atoms": 0.54, "density_g_per_cm3": 4.25, "volume_Å3_per_atom": 24.36, "magnetic_order": "none", "formation_energy_with_spin_orbit_eV_per_atom": -0.333, "band_gap_with_spin_orbit_eV": 0.0, "states_at_fermi_level_with_spin_orbit_per_eV_per_atom": 0.23, "dimensions_of_bonding": 1, "is_polar": false, "nearest_neighbours_Å": {"As–S": 2.3, "Sn–S": 2.53}, "neighbours": {"Sn1": "4 S (2 at 2.62, 1 at 2.71 and 1 at 3.09 Å) [SnS₄, all to one side, with angles of 81, 85, 88 and 161°; 3 more S at 3.36 to 3.46 Å]", "Sn2": "5 S (1 at 2.57, 2 at 2.64 and 2 at 2.69 Å) [SnS₅ square pyramid]", "Sn3": "6 S at 2.53 to 2.61 Å [SnS₆ octahedron]", "As": "3 S (1 at 2.30 and 2 at 2.37 Å) [AsS₃ trigonal pyramid]", "S1": "2 As at 2.37 Å (101° apart)", "S2 and S4": "3 Sn at 2.53 to 2.71 Å", "S3": "3 Sn (1 at 2.57 and 2 at 2.64 Å)", "S5": "1 As at 2.30 Å and 2 Sn at 2.69 Å", "S6": "4 Sn (1 at 2.55, 2 at 2.62 and 1 at 3.09 Å)"}, "shortest_distances_of_other_pairs_Å": {"Sn–Sn": 3.65}, "lowest_mixture_of_other_formulas": [{"formula": "SnS2", "space_group": "P-3m1", "share_of_atoms": 0.9, "formation_energy_eV_per_atom": -0.521, "structure_is_from": "the Materials Project"}, {"formula": "As", "share_of_atoms": 0.1}], "energy_above_that_mixture_meV_per_atom": 130}, "structure": {"cell": {"a": 11.214, "b": 3.652, "c": 12.28, "beta": 104.35}, "sites": [["Sn", "2e", 0.0497, 0.25, 0.357], ["Sn", "2e", 0.4304, 0.25, 0.8708], ["Sn", "2e", 0.6492, 0.25, 0.5506], ["As", "2e", 0.8406, 0.25, 0.0526], ["S", "2e", 0.027, 0.25, 0.8795], ["S", "2e", 0.2719, 0.25, 0.3066], ["S", "2e", 0.3949, 0.25, 0.0695], ["S", "2e", 0.4382, 0.25, 0.5999], ["S", "2e", 0.7477, 0.25, 0.2002], ["S", "2e", 0.8529, 0.25, 0.4942]], "relaxed_in": "r²SCAN+rVV10", "before_relaxation": {"source": "a calculated one from the Alexandria database", "space_group": "P2_1/m", "cell": {"a": 11.313, "b": 3.691, "c": 12.901, "beta": 103.77}, "sites": [["Sn", "2e", 0.0522, 0.25, 0.3589], ["Sn", "2e", 0.4337, 0.25, 0.8761], ["Sn", "2e", 0.6476, 0.25, 0.5481], ["As", "2e", 0.8386, 0.25, 0.0574], ["S", "2e", 0.0295, 0.25, 0.8784], ["S", "2e", 0.2763, 0.25, 0.3145], ["S", "2e", 0.3901, 0.25, 0.0637], ["S", "2e", 0.436, 0.25, 0.595], ["S", "2e", 0.7428, 0.25, 0.1978], ["S", "2e", 0.8555, 0.25, 0.4981]]}}, "notes_on_the_results": {"notes": ["Through its 4 S, Sn1 shares edges with 4 Sn, and corners with 3 Sn (Sn–S–Sn 88 to 163°). Through its 5 S, Sn2 shares edges with 4 Sn, and corners with 2 As. Through its 6 S, Sn3 shares edges with 6 Sn, and a corner with 1 Sn (Sn–S–Sn 163°). Through its 3 S, As shares corners with 2 Sn and 2 As (As–S–As 101°).", "The strongest bonds, judged by their lengths, form chains, and the shortest contact between those is Sn–S at 3.09 Å.", "The formation energy is relative to grey Sn, grey As and orthorhombic S₈.", "No lower state came from starting with parallel or opposed spins. The first, coarse run had moments, which died in the relaxation.", "It has no gap, as the valence and conduction bands overlap, by at least 0.59 eV.", "With spin–orbit coupling it has no gap, as the valence and conduction bands overlap by at least 0.59 eV. Without it there is none, as they overlap by at least 0.59 eV. The two overlaps come from different k-points, so a change in them needn't all be the coupling's."]}, "run_times": {"relaxation_and_ground_state": ["The learned potential PET-MAD, first guess at the structure, which DFT may not use (20 atoms): 16 s on 4 vCPUs (AMD EPYC).", "r²SCAN+rVV10 single point, 8 runs: from 9 s (20 atoms, 20 k-points, spin-polarised) to 35 s (40 atoms, 36 k-points, spin-polarised, light settings) on 16 vCPUs (AMD EPYC), summing to 2.4 min.", "r²SCAN+rVV10 relaxation, 3 runs (20 atoms): from 43 s (192 k-points, 8 steps) to 76 s (84 k-points, spin-polarised, 10 steps) on 16 vCPUs (AMD EPYC), summing to 3.2 min.", "r²SCAN+rVV10 single point with band energies, 3 runs (20 atoms, 96 k-points): from 12 s (bands at 11 k-points) to 31 s (bands at 161 k-points) on 16 vCPUs (AMD EPYC), summing to 60 s.", "r²SCAN+rVV10 single point with density of states (20 atoms, 42 k-points, 336-point k-mesh for the density of states): 22 s on 16 vCPUs (AMD EPYC).", "r²SCAN+rVV10+SOC single point with density of states (20 atoms, 42 k-points, 336-point k-mesh for the density of states): 91 s on 16 vCPUs (AMD EPYC).", "r²SCAN+rVV10+SOC single point with band energies (20 atoms, 42 k-points, bands at 15 k-points): 24 s on 16 vCPUs (AMD EPYC).", "Together these used 2.4 vCPU-hours."]}}